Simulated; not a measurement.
{"formula": "SrZr4(AsO4)6", "space_group": "R-3", "property": "point defect", "of": {"defect": "Nb on Zr's site", "site": ["Zr", "6c", 0, 0, 0.3561]}, "method": {"name": "r²SCAN supercell at one k-point, searched from several starting structures in PBEsol, relaxed in VASP, given its energies by single points in our DFT code, corrected for its size, and set against HSE06's band edges", "program": "VASP 6.6.1 for the supercells' structures, with our DFT code for their energies, our DFT code for the band edges and the permittivity, and pydefect 0.10.1 for the correction", "known_error": "Twenty donors' levels were 0.15 eV from measured ones on average, but the seven deeper than 0.1 eV were 0.4 off and the worst 1.4; formation energies were 0.5 eV off for Schottky and Frenkel pairs, nearly all in halides, and a like calculation of neutral oxygen vacancies was 0.8 eV off. All those tests but the oxygen vacancies' had VASP's energies for the supercells, and not our DFT code's. The cells weren't relaxed again in our DFT code, which would usually change the energies only slightly."}, "notes": ["Where Nb has a partly filled d or f shell, its levels are less sure, since r²SCAN misplaces such a shell.", "The remaining notes are on the crystal's structure and ground state.", "The gap in r²SCAN is typically 20 to 30% too narrow, by our tests."], "caution": "Some of these results are doubtful; see the notes after them.", "values": {"host_band_gap_eV": 6.4, "stable_charges": [1, -1, -3], "transition_levels": [{"charges": "+1/-1", "above_valence_band_eV": 4.0, "below_conduction_band_eV": 2.41}, {"charges": "-1/-3", "above_valence_band_eV": 4.8, "below_conduction_band_eV": 1.6}], "formation_energy_with_fermi_level_at_valence_band_top_eV": {"+1": -2.91, "0": 1.59, "-1": 5.09, "-2": 10.51, "-3": 14.7}, "formation_energy_with_fermi_level_in_mid_gap_eV": 0.29, "growth_for_these_energies": {"favours_the_defect": "most", "chemical_potentials_from_elements_at_0_K_eV": {"Nb": -6.54, "Zr": -8.51}, "in_equilibrium_with": ["solid SrAs₂O₆ from the Materials Project", "solid As₂O₃ from the Materials Project", "solid NbO(AsO₄) from OQMD", "solid Nb₉O₂₁(AsO₄) from the Materials Project"]}}, "structure": {"cell": {"a": 8.992, "c": 24.056}, "sites": [["Sr", "3a", 0, 0, 0], ["Zr", "6c", 0, 0, 0.1469], ["Zr", "6c", 0, 0, 0.3561], ["As", "18f", 0.0073, 0.287, 0.7477], ["O", "18f", 0.0131, 0.1811, 0.0862], ["O", "18f", 0.0019, 0.8111, 0.192], ["O", "18f", 0.0727, 0.2191, 0.4016], ["O", "18f", 0.0805, 0.216, 0.696]], "relaxed_in": "r²SCAN", "starting_structure": "a calculated one from the Materials Project"}, "ground_state": {"method": "r²SCAN", "program": "our DFT code", "energy_above_hull_meV_per_atom": 0, "magnetic_order": "none"}, "notes_on_the_results": {"notes": ["Charges from +1 to −3 were calculated, in a supercell of 105 atoms whose images lie 9.6 Å apart. There, at one mean-value k-point, away from Γ, VASP relaxed 20 defect structures with PBEsol, and then, with r²SCAN, the best at each charge that the defect held. A relaxation stops, often at its first step in the second functional, once it is predicted to gain under 4 meV more in the first or 8 meV in the second, and that gain is counted. One that runs out of steps may have up to 50 meV left. The size correction (after Kumagai and Oba) uses a static permittivity of 9.4 to 12.5 by axis. Of two sites it is on the one that is lowest at a charge of +1, by 0.22 eV in PBEsol. Its other charges were started only there, and on another site its levels may differ.", "Aligned by the mean electrostatic potential, HSE06's valence-band top lies 0.81 eV below r²SCAN's, and its conduction-band bottom 0.44 eV above r²SCAN's, whose gap is 5.15 eV with the supercell's settings. Unless it is said below, a deep level stays put while those edges move, so its depth changes by that edge's shift.", "The formation energies and levels are from single points in our DFT code with r²SCAN, at the same k-point, on the structures that VASP relaxed: the perfect cell's and the defect's at charges of +1, 0, −1, −2 and −3. The elements' energies are our DFT code's too, as the chemical potentials are. The structures, the spins and the orbitals that decide which states count are VASP's. So are r²SCAN's own gap and band edges above, and the energy by which the perfect crystal traps a carrier, which therefore compares only roughly with the energies here.", "The level (+1/−1) takes more than one electron at once (negative U), and there the charge 0 lies 0.50 eV higher. The level (−1/−3) takes more than one electron at once (negative U), and there the charge −2 lies 0.61 eV higher.", "At a charge of +1, it has 6 O at 1.97 to 2.03 Å, where Zr had 6 O at 2.05 to 2.11 Å. At a charge of −1, it has 6 O at 1.79 to 2.13 Å, where Zr had 6 O at 2.05 to 2.11 Å, and lies 0.3 Å off the site, and 2 O atoms have moved 0.6 to 0.9 Å off their sites. At a charge of −3, it has 6 O at 1.74 to 2.30 Å, where Zr had 6 O at 2.05 to 2.11 Å, and lies 0.6 Å off the site, and 2 O atoms have moved 1.3 to 1.4 Å off their sites.", "O₂ is taken as no richer than at 1000 K and 1 bar, and all else is at 0 K. With the Fermi level less than 2.91 eV above the valence-band top, or less than 1.50 eV below the conduction-band bottom, its energy is below zero, so it would form until it had pushed the Fermi level back.", "By this method, the last electron at a charge of −3 is bound hardly more deeply, if at all, than one that traps itself in the perfect crystal, which gains 1.47 eV with its self-interaction avoided. So it may belong or pass to the host, and that charge may not be stable. Each charge's spin was chosen at a k-point that splits degenerate levels, and in PBEsol unless another came close there, so a higher one may be the true one. Only the nearest neighbours are listed, so longer bonds may be left out. HSE06 often makes so wide a gap too narrow, by a few tenths of an eV or, in the widest, by over 2 eV, so levels may lie further from one edge or both than is given, and one just inside the true gap may be missed. The edges' error also passes into the formation energies of charged states, and of those with a shallow or localised carrier."]}, "run_times": {"this_property": ["Our DFT code, r²SCAN single point (35 atoms, 16 k-points): 10 s on 4 vCPUs (AMD EPYC).", "Our DFT code, HSE06 single point with band energies (35 atoms, 16 k-points, bands at 2 k-points): 2.6 min on 16 vCPUs (AMD EPYC).", "Our DFT code, r²SCAN single point with band energies (35 atoms, 50 k-points, bands at 4 k-points): 12 s on 16 vCPUs (AMD EPYC).", "Our DFT code, r²SCAN DFPT Γ-point phonons, permittivity and Born charges with their ground state (35 atoms, 16 k-points, further k-points of its own for the field's response): 83 s on 16 vCPUs (AMD EPYC).", "pydefect, finite-size charge corrections, 22 runs: 2 to 4 s each on 4 vCPUs (AMD EPYC), summing to 62 s.", "Our DFT code, r²SCAN single point, 6 runs (105 atoms, 1 k-point): from 53 s (charged cell) to 2.5 min (spin-polarised) on 4 vCPUs (Intel Xeon), summing to 8.9 min.", "Its runs, timed or not, include those on the perfect crystal, and any on an element, but not those behind its hull of competing phases."]}}